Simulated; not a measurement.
{"formula": "PbTi2O6", "space_group": "C2/m", "property": "point defect", "of": {"defect": "interstitial H"}, "method": {"name": "r²SCAN supercell at one k-point, searched from several starting structures in PBEsol, corrected for its size, and set against HSE06's band edges", "program": "VASP 6.6.1, with our DFT code for the band edges and the permittivity, and pydefect 0.10.1 for the correction", "known_error": "Hydrogen's levels were 0.07 eV from measured ones on average in eight semiconductors; formation energies were 0.5 eV off for Schottky and Frenkel pairs, nearly all in halides, and a like calculation of neutral oxygen vacancies was 0.8 eV off."}, "notes": ["Charges from +1 to −1 were calculated, in a supercell of 72 atoms whose images lie 9.8 Å apart. There, at one mean-value k-point, away from Γ, VASP relaxed ten defect structures with PBEsol, and then, with r²SCAN, the best at each charge that the defect held. A relaxation stops, often at its first step in the second functional, once it is predicted to gain under 4 meV more in the first or 8 meV in the second, and that gain is counted. One that runs out of steps may have up to 50 meV left. The size correction (after Kumagai and Oba) uses a static permittivity of 19 to 50 by axis.", "Only its likeliest places were calculated, so a lower one may have been missed. Only the nearest neighbours are listed, so longer bonds may be left out.", "The remaining notes are on the crystal's structure and ground state.", "The gap in r²SCAN is typically 20 to 30% too narrow, by our tests."], "values": {"host_band_gap_eV": 2.22, "stable_charges": [1, 0], "transition_levels": [{"charges": "+1/0", "above_valence_band_eV": 2.21, "below_conduction_band_eV": 0.01, "kind": "shallow donor"}], "formation_energy_with_fermi_level_at_valence_band_top_eV": {"+1": -1.74, "0": 0.48}, "formation_energy_with_fermi_level_in_mid_gap_eV": -0.62, "growth_for_these_energies": {"chemical_potentials_from_elements_at_0_K_eV": {"H": -1.54}, "in_equilibrium_with": ["the phases into which the crystal would decompose, in its place", "solid PbO₂ from the Materials Project", "solid TiO₂ from the Materials Project", "solid H₂O from the Materials Project", "solid PbTi₃O₇ from the Materials Project"]}}, "structure": {"cell": {"a": 9.827, "b": 3.657, "c": 6.711, "beta": 115.84}, "sites": [["Pb", "2a", 0, 0, 0], ["Ti", "4i", 0.177, 0, 0.6155], ["O", "4i", 0.0156, 0, 0.6932], ["O", "4i", 0.2899, 0, 0.4145], ["O", "4i", 0.3484, 0, 0.8946]], "relaxed_in": "r²SCAN", "starting_structure": "a calculated one, made by putting other elements into a structure from the Materials Project or the Crystallography Open Database and relaxing it with the learned potential PET-OMat"}, "ground_state": {"method": "r²SCAN", "program": "our DFT code", "energy_above_hull_meV_per_atom": 17, "magnetic_order": "none"}, "notes_on_the_results": {"notes": ["Aligned by the mean electrostatic potential, HSE06's valence-band top lies 0.57 eV below r²SCAN's, and its conduction-band bottom 0.27 eV above r²SCAN's, whose gap is 1.38 eV with the supercell's settings. These values leave out spin–orbit coupling, which widens the ground state's gap by 0.02 eV. Unless it is said below, a deep level stays put while those edges move, so its depth changes by that edge's shift.", "The level (+1/0) is shallow: no deeper state of its electron was found by a search that began in PBEsol, and a hydrogen-like model with a calculated band mass of 0.67 free-electron masses binds it by under 0.01 eV.", "At a charge of +1, it has 1 O at 0.97 Å.", "By these energies the crystal can't form from O₂ at 1000 K and 1 bar (−1.10 eV for O), so, of the growths that its competing phases allow, the one that needs the least of that gas is taken, whether or not it is the best. These energies put the crystal 17 meV per atom above its competing phases of other formulas, which is within the functional's error, so it is taken as level with them, which narrows the chemical potentials' range or fixes them. From H₂ gas at 1000 K and 1 bar, whatever else that would form, H⁺ costs −2.56 eV with the Fermi level at the valence-band top.", "Steam and hydrogen's other gaseous compounds are counted only as solids at 0 K, so in a crystal that hydrogen reduces easily the true formation energy is higher. With the Fermi level less than 1.74 eV above the valence-band top its energy is below zero, so it would form until it had pushed the Fermi level back."]}, "run_times": {"this_property": ["Our DFT code, r²SCAN single point (9 atoms, 100 k-points): 9 s on 4 vCPUs (Intel Xeon Platinum 8488C).", "Our DFT code, HSE06 single point with band energies (9 atoms, 144 k-points, bands at 1 k-point): 53 s on 16 vCPUs (AMD EPYC).", "Our DFT code, r²SCAN single point with band energies (9 atoms, 225 k-points, bands at 4 k-points): 12 s on 4 vCPUs (AMD EPYC).", "Our DFT code, r²SCAN DFPT Γ-point phonons, permittivity and Born charges with their ground state (9 atoms, 144 k-points, further k-points of its own for the field's response): 31 s on 16 vCPUs (AMD EPYC).", "pydefect, finite-size charge corrections, 10 runs: 2 to 3 s each on 4 vCPUs (Intel Xeon), summing to 22 s.", "Its runs, timed or not, include those on the perfect crystal, and any on an element, but not those behind its hull of competing phases."]}}